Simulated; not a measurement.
{"formula": "NbCo3", "space_group": "P6_3/mmc", "property": "plasma frequency and Fermi velocity", "method": {"name": "r²SCAN", "program": "The DFT code and BoltzTraP2 26.3.1", "known_error": "In our tests on 28 metals, its plasma frequencies missed the measured ones by 13% in the median and were mostly too high, most of all in the magnets Fe and FeSn, at 1.7 and 2.6 times the measured."}, "notes": ["BoltzTraP2 interpolated the bands from 476 irreducible k-points. The sums over the Fermi surface are at 300 K, without spin–orbit coupling, averaged over magnetic domains. The plasma frequency is Drude's, unscreened. All electrons are taken to have one mean free path λ, which isn't calculated. Correlations that make electrons heavier are left out.", "These are the figures of the magnetic order that is given, and can change much with that order.", "The remaining notes are on the crystal's structure and ground state.", "r²SCAN puts the magnetic metals Cr, Fe and Co too low in energy beside many of their compounds, so one that has been made can seem unstable, most of all where that element is among its competing phases.", "r²SCAN can give a metal moments that are too large, or that the real one lacks, and can choose the wrong order."], "caution": "The crystal's structure or ground state is in some doubt; see the notes after the results.", "values": {"plasma_frequency_eV": 2.66, "rms_fermi_velocity_1e5_m_per_s": 2.39, "resistivity_times_mean_free_path_1e-16_ohm_m2": 19.6, "lowest_plasma_frequency_eV": 2.57, "highest_plasma_frequency_eV": 2.82, "resistivity_times_mean_free_path_along_best_axis_1e-16_ohm_m2": 15.9, "resistivity_times_mean_free_path_along_worst_axis_1e-16_ohm_m2": 22.2}, "structure": {"cell": {"a": 5.147, "c": 4.207}, "sites": [["Nb", "2c", "1/3", "2/3", 0.25], ["Co", "6h", 0.8405, 0.681, 0.25]], "relaxed_in": "r²SCAN", "starting_structure": "a calculated one from the Materials Project"}, "ground_state": {"method": "r²SCAN", "program": "dft", "energy_above_hull_meV_per_atom": 40, "magnetic_order": "antiferromagnetic"}, "notes_on_the_results": {"notes": ["The plasma frequency is 2.57 eV in the ab plane and 2.82 along c, with a root mean square of 2.66.", "The resistivity times λ is 22.2 × 10⁻¹⁶ Ω m² in the ab plane and 15.9 along c, with a harmonic mean of 19.6.", "The remaining notes are on the crystal's structure and ground state.", "Another structure of this formula, one from the Materials Project in space group P6_3mc, lies 10 meV per atom below the crystal.", "In its magnetic order, a distortion strains the crystal by up to 0.3% and shifts atoms by up to 0.02 Å, which is averaged out in the structure that is given."]}, "run_times": {"this_property": ["r²SCAN single point with band energies, 6 runs (16 atoms, 600 k-points, spin-polarised): from 35 s (bands at 80 k-points) to 75 s (bands at 320 k-points) on 16 vCPUs (AMD EPYC), summing to 5.4 min.", "BoltzTraP2, band interpolation and Boltzmann transport, 3 runs (16 atoms): from 8 s (28 bands, 80 irreducible k-points) to 10 s (30 bands, 180 irreducible k-points) on 4 vCPUs (Intel Xeon), summing to 27 s.", "Together these used 88 vCPU-minutes."]}}